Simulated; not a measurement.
{"formula": "LaFe2Al3", "space_group": "P6/mmm", "property": "electric field gradients and quadrupole couplings", "method": {"name": "r²SCAN", "program": "dft", "known_error": "These runs use the DFT code's usual PAW data, as the ground state did."}, "notes": ["The gradients are for atoms at rest. Vzz is the tensor's principal value of largest size. A coupling is the size of eQVzz/h, for the isotope's tabulated quadrupole moment Q (Stone, IAEA, INDC(NDS)-0833, 2021).", "The gradients are those of the magnetic state, whose order, uneven filling of the orbitals or slight distortion can give a site a gradient or an asymmetry that the structure's symmetry forbids. Where it makes a site's atoms differ, the largest is given. An NQR line leaves out the hyperfine field of that order, which would split it.", "The remaining notes are on the crystal's structure and ground state.", "r²SCAN puts the magnetic metals Cr, Fe and Co too low in energy beside many of their compounds, so one that has been made can seem unstable, most of all where that element is among its competing phases.", "r²SCAN can give a metal moments that are too large, or that the real one lacks, and can choose the wrong order."], "caution": "Some of these results are doubtful; see the notes after them.", "values": {"sites": {"La": {"Vzz_1e21_V_per_m2": 12.6, "asymmetry": 0.0, "isotope": "139La", "quadrupole_coupling_size_MHz": 62.7, "highest_NQR_line_MHz": 13.4}, "Fe": {"Vzz_1e21_V_per_m2": -4.28, "asymmetry": 0.0}, "Al": {"Vzz_1e21_V_per_m2": -1.94, "asymmetry": 0.86, "Vzz_axis": "along c", "isotope": "27Al", "quadrupole_coupling_size_MHz": 6.86, "highest_NQR_line_MHz": 1.86}}}, "structure": {"cell": {"a": 5.518, "c": 4.071}, "sites": [["La", "1a", 0, 0, 0], ["Fe", "2c", "1/3", "2/3", 0], ["Al", "3g", 0.5, 0, 0.5]], "relaxed_in": "r²SCAN", "starting_structure": "a calculated one from the Alexandria database"}, "ground_state": {"method": "r²SCAN", "program": "dft", "energy_above_hull_meV_per_atom": 119, "magnetic_order": "ferromagnetic", "kind_of_order_is_decided_in_this_method": false}, "notes_on_the_results": {"notes": ["At La and Fe, a coarser mesh of k-points may change the gradient by up to a quarter, or by 0.04 × 10²¹ V/m² where it is small.", "Where the asymmetry is near 1, Vzz's sign and axis say little.", "The remaining notes are on the crystal's structure and ground state.", "Another structure of this formula, one built by analogy with a form of LaNi₂Al₃, in space group Cmcm, lies 68 meV per atom below the crystal.", "The magnetic order is undecided, since the states that were compared may fill their orbitals differently."]}, "run_times": {"this_property": ["r²SCAN single point with electric field gradients (6 atoms, 4,500 k-points, spin-polarised): 4.0 min on 4 vCPUs (Intel Xeon).", "r²SCAN single point with electric field gradients on a coarser k-mesh as a check (6 atoms, 2,304 k-points, spin-polarised): 61 s on 4 vCPUs (Intel Xeon).", "Together these used 20 vCPU-minutes."]}}